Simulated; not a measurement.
{"formula": "Ac2UAs2N2", "space_group": "C2/m", "property": "band gap", "method": {"name": "HSE06, without phonons or spin–orbit coupling, but for the values that name the coupling", "program": "dft", "known_error": "In our three tests on gaps that end in an empty f level, HSE06 without spin–orbit coupling lay 0 to 1.1 eV above the measured optical gap."}, "notes": ["HSE06's band edges were sought on its k-mesh, at points where the ground state's bands lie at or near their edges, and where its own levels pointed to a narrower gap. So a place that symmetry doesn't fix is usually taken from those bands, and is only rough.", "The change that spin–orbit coupling makes to the gap is from HSE06 made self-consistent with it.", "Coordinates of k are in the reciprocal axes of the conventional cell.", "The remaining notes are on the crystal's structure and ground state.", "In our tests against measurement, r²SCAN bound U₂N₃ too strongly, by 0.12 to 0.15 eV per atom, though it had UN's formation energy right."], "structure": {"cell": {"a": 12.183, "b": 4.202, "c": 7.384, "beta": 120.47}, "sites": [["Ac", "4i", 0.1883, 0, 0.7208], ["U", "2a", 0, 0, 0], ["As", "4i", 0.4465, 0, 0.6911], ["N", "4i", 0.1752, 0, 0.0753]], "relaxed_in": "r²SCAN", "starting_structure": "a calculated one from the Alexandria database"}, "values": {"band_gap_eV": 1.28, "gap_type": "indirect", "valence_top_at": "near k = (0, 0.22, 0)", "conduction_bottom_at": "zone-boundary point k = (0, 0, 0.5)", "least_direct_gap_eV": 1.66, "least_direct_gap_at": "zone-boundary point k = (0, 0, 0.5)", "band_gap_with_spin_orbit_eV": 1.3, "least_direct_gap_with_spin_orbit_eV": 1.5}, "ground_state": {"method": "r²SCAN", "program": "dft", "energy_above_hull_meV_per_atom": 12, "band_gap_eV": 0.8, "band_gap_with_spin_orbit_eV": 0.72, "magnetic_order": "none"}, "run_times": {"this_property": ["HSE06 single point with band energies, 2 runs (7 atoms): 1.7 min (30 k-points, bands at 3 k-points) and 7.7 min (108 k-points, bands at 6 k-points) on 16 vCPUs (Intel Xeon).", "HSE06 single point (7 atoms, 108 k-points): 1.7 min on 16 vCPUs (Intel Xeon).", "HSE06+SOC single point with band energies (7 atoms, 30 k-points, bands at 3 k-points): 8.4 min on 32 vCPUs (Intel Xeon).", "Together these used 7.4 vCPU-hours."]}}